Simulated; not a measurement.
{"formula": "C22H30N12O8Zn", "space_group": "P-1", "property": "refractive index and optical absorption", "method": {"name": "r²SCAN+rVV10 by independent particles, moved to HSE06's gap, without excitons, local fields, phonons or spin–orbit coupling", "program": "dft", "known_error": "In our tests on three crystals of molecules or rare-gas atoms the refractive index was 6 to 9% too high, partly because their relaxed cells are denser than the measured ones."}, "notes": ["Local fields, which are strong in a molecule or a molecular ion, would lower the index most along its bonds, and can halve the birefringence, though they hardly changed a carbonate's.", "The onsets rest on HSE06's gap, which is too narrow in such crystals, and leave out excitons, which lower a real edge and so take back much of that error, or reverse it. In our two tests, that gap lay 0.3 and 0.4 eV above the measured edge of absorption.", "The remaining notes are on the crystal's structure and ground state.", "In a crystal of molecules, the gap in r²SCAN+rVV10 was typically 35 to 45% narrower than by G₀W₀ in our tests."], "structure": {"cell": {"a": 8.295, "b": 8.636, "c": 9.464, "alpha": 79.82, "beta": 83.15, "gamma": 75.68}, "sites": [["Zn", "1a", 0, 0, 0], ["C", "2i", 0.0864, 0.3515, 0.6298], ["C", "2i", 0.1247, 0.6551, 0.9484], ["C", "2i", 0.2011, 0.2056, 0.4246], ["C", "2i", 0.2137, 0.4955, 0.9642], ["C", "2i", 0.2551, 0.7093, 0.1294], ["C", "2i", 0.3131, 0.7384, 0.4992], ["C", "2i", 0.3266, 0.4424, 0.0691], ["C", "2i", 0.3529, 0.1377, 0.3475], ["C", "2i", 0.3824, 0.307, 0.564], ["C", "2i", 0.3473, 0.5509, 0.1539], ["C", "2i", 0.4947, 0.843, 0.6228], ["O", "2i", 0.0328, 1.0008, 0.7677], ["O", "2i", 0.0601, 0.1965, 0.403], ["O", "2i", 0.2126, 0.0956, -0.0049], ["O", "2i", 0.3892, 0.3809, 0.661], ["N", "2i", 0.1447, 0.7608, 0.029], ["N", "2i", 0.2279, 0.2872, 0.5321], ["N", "2i", 0.3753, 0.9183, 0.7112], ["N", "2i", 0.3825, 0.0491, 0.2384], ["N", "2i", 0.4555, 0.9825, 0.7946], ["N", "2i", 0.4776, 0.7585, 0.5192], ["H", "2i", 0.0174, 0.0613, 0.2844], ["H", "2i", 0.0243, 0.6719, 0.4045], ["H", "2i", 0.0738, 0.4806, 0.627], ["H", "2i", 0.0338, 0.7011, 0.8689], ["H", "2i", 0.1062, 0.289, 0.739], ["H", "2i", 0.1543, 0.968, 0.7404], ["H", "2i", 0.1966, 0.4148, 0.8951], ["H", "2i", 0.2342, 0.8533, 0.4541], ["H", "2i", 0.2634, 0.0729, 0.088], ["H", "2i", 0.3081, 0.0614, 0.9246], ["H", "2i", 0.2555, 0.6941, 0.6029], ["H", "2i", 0.2697, 0.7991, 0.1906], ["H", "2i", 0.3287, 0.6507, 0.4266], ["H", "2i", 0.4, 0.3189, 0.0819], ["H", "2i", 0.4379, 0.5174, 0.2338]], "relaxed_in": "r²SCAN+rVV10", "starting_structure": "a measured one from the Crystallography Open Database"}, "values": {"refractive_index_at_long_wavelengths": 1.74, "electronic_permittivity": 3.01, "refractive_index_at_589_nm": 1.77, "refractive_index_at_589_nm_by_polarisation": {"at 46° from b": 1.57, "at 25° from a": 1.84, "at 34° from c": 1.89}, "birefringence_at_long_wavelengths": 0.295, "birefringence_at_589_nm": 0.32, "abbe_number": 26, "onset_of_direct_absorption_at_1_per_μm_eV": 4.51, "onset_above_band_gap_eV": 0.05, "onset_of_direct_absorption_at_10_per_μm_eV": 4.54, "direct_absorption_at_589_nm_per_μm": 0, "efficiency_of_an_ideal_solar_cell_0.5_μm_thick_by_direct_absorption_percent": 0.0}, "ground_state": {"method": "r²SCAN+rVV10", "program": "dft", "energy_above_hull_meV_per_atom": 187, "magnetic_order": "none"}, "notes_on_the_results": {"notes": ["Every transition is moved up by 0.85 eV, which makes the least direct gap 4.45 eV, as in HSE06. That is also its band gap.", "The transition across r²SCAN+rVV10's least direct gap, at Γ, is forbidden or nearly so: its Kane energy 2|p|²/m is under 0.01 eV. The first transition at that point whose mean Kane energy is 1 eV or more lies 0.27 eV higher. But absorption is strong just above that gap, so the transition across the least direct gap doesn't describe the edge.", "Some polarisation reaches 1 per μm at 4.50 eV, and each has done so by 4.89 eV. But they don't all reach it at once until 5.40 eV.", "Up to 11 eV, the mean ε₂, smoothed by 0.1 eV, has peaks of 2.4 at 4.7 eV, 4.7 at 6.2 eV, 1.8 at 7.2 eV and 1.1 at 8.8 eV.", "The remaining notes are on the crystal's structure and ground state.", "Its volume ends 6% smaller than in the measured structure from which it began. The calculation leaves out thermal and zero-point expansion."]}, "run_times": {"this_property": ["HSE06 single point with band energies (73 atoms, 8 k-points, bands at 4 k-points): 59 s on 16 vCPUs (Intel Xeon).", "r²SCAN+rVV10 single point with independent-particle optics (73 atoms, 36 k-points, 284 bands, k·p interpolation between the k-points): 1.9 min on 16 vCPUs (Intel Xeon).", "r²SCAN+rVV10 single point with independent-particle optics (73 atoms, 36 k-points, 1 k-point for the optics, 106 empty bands): 48 s on 16 vCPUs (Intel Xeon).", "Together these used 59 vCPU-minutes."]}}